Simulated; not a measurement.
{"formula": "C16H13NO5", "space_group": "P-1", "property": "band gap", "method": {"name": "HSE06, without phonons or spin–orbit coupling, but for the values that name the coupling", "program": "dft", "known_error": ""}, "notes": ["Coordinates of k are in the reciprocal axes of the conventional cell."], "structure": {"cell": {"a": 8.027, "b": 8.6, "c": 10.47, "alpha": 67.03, "beta": 80.45, "gamma": 75.6}, "sites": [["C", "2i", 0.0074, 0.2939, 0.3325], ["C", "2i", 0.0176, 0.6875, 0.5406], ["C", "2i", 0.0867, 0.6241, 0.792], ["C", "2i", 0.0946, 0.1732, 0.5469], ["C", "2i", 0.1297, 0.7337, 0.8461], ["C", "2i", 0.1492, 0.4461, 0.858], ["C", "2i", 0.1862, 0.0779, 0.4687], ["C", "2i", 0.2336, 0.6707, 0.9559], ["C", "2i", 0.2539, 0.3821, 0.968], ["C", "2i", 0.2966, 0.4942, 0.0168], ["C", "2i", 0.3214, 0.9315, 0.5043], ["C", "2i", 0.371, 0.8616, 0.1832], ["C", "2i", 0.4282, 0.8579, 0.419], ["C", "2i", 0.433, 0.9441, 0.263], ["C", "2i", 0.431, 0.3802, 0.3685], ["C", "2i", 0.4469, 0.3033, 0.5232], ["H", "2i", 0.0826, 0.8712, 0.7981], ["H", "2i", 0.1116, 0.1465, 0.6541], ["H", "2i", 0.1101, 0.5861, 0.5164], ["H", "2i", 0.2392, 0.8432, 0.2219], ["H", "2i", 0.2978, 0.2445, 0.0173], ["H", "2i", 0.266, 0.7604, 0.9923], ["H", "2i", 0.3169, 0.4831, 0.3465], ["H", "2i", 0.3387, 0.8748, 0.615], ["H", "2i", 0.3772, 0.9381, 0.0722], ["H", "2i", 0.3768, 0.4425, 0.1033], ["H", "2i", 0.4518, 0.7331, 0.203], ["H", "2i", 0.4219, 0.2837, 0.3278], ["H", "2i", 0.455, 0.5665, 0.6843], ["O", "2i", 0.0316, 0.6368, 0.2432], ["O", "2i", 0.1308, 0.1512, 0.3373], ["O", "2i", 0.1722, 0.167, 0.8712], ["O", "2i", 0.3555, 0.3735, 0.6002], ["O", "2i", 0.488, 0.077, 0.2073], ["N", "2i", 0.0943, 0.3172, 0.8247]], "relaxed_in": "r²SCAN+rVV10", "starting_structure": "a measured one from the Crystallography Open Database"}, "values": {"band_gap_eV": 2.32, "gap_type": "indirect", "valence_top_at": "zone-boundary point k = (0.5, 0, 0.5)", "conduction_bottom_at": "zone-boundary point k = (0.5, 0, 0)", "least_direct_gap_eV": 2.36, "least_direct_gap_at": "zone-boundary point k = (0.5, 0, 0)", "band_gap_with_spin_orbit_eV": 2.32}, "ground_state": {"method": "r²SCAN+rVV10", "program": "dft", "energy_above_hull_meV_per_atom": 344, "band_gap_eV": 1.67, "magnetic_order": "none"}, "notes_on_the_results": {"notes": ["Spin–orbit coupling doesn't change the gap in r²SCAN on this structure, and so is taken not to change HSE06's.", "The remaining notes are on the crystal's structure and ground state.", "Its volume ends 6% smaller than in the measured structure from which it began. The calculation leaves out thermal and zero-point expansion."]}, "run_times": {"this_property": ["HSE06 single point with band energies (70 atoms, 18 k-points, bands at 6 k-points): 21 s on 32 vCPUs (AMD EPYC).", "r²SCAN single point, 2 runs (70 atoms): 6 s (18 k-points) and 88 s (72 k-points) on 16 vCPUs.", "r²SCAN single point with band energies, 3 runs (70 atoms, 18 k-points): from 7 s (bands at 15 k-points) to 37 s (bands at 45 k-points) on 16 vCPUs (AMD EPYC), summing to 64 s.", "r²SCAN+SOC single point with band energies (70 atoms, 18 k-points, with a search for the band edges over many further k-points): 27 s on 16 vCPUs (AMD EPYC).", "Together these used 61 vCPU-minutes.", "Of these, the runs added for a study of the band edges with spin–orbit coupling (methods run: r²SCAN, r²SCAN+SOC) used 49 vCPU-minutes.", "A calculation may also rest on runs that weren't added for it."]}}